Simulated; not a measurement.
{"material": "amorphous Ga₅₂Zn₃₄Sn₁₄ oxide", "family": "amorphous oxide semiconductors", "design": {"base": "Ga", "second": "Zn", "second_percent": 34, "third": "Sn", "third_percent": 14, "fourth": null, "fourth_percent": 0}, "nominal_atomic_percent": {"Ga": 21.67, "O": 58.33, "Sn": 5.83, "Zn": 14.17}, "method": "One cell of this glass, which learned potentials quenched from the melt and DFT then relaxed. One cell's values scatter about the glass's. Springs kept the hot anions from pairing. So fast a quench leaves more disorder than a real glass has, and the composition may really crystallise or unmix. VASP then calculated the cells in r²SCAN+rVV10 at one k-point, without spin. A cell counts as relaxed if no force is over 0.15 eV/Å. A learned potential proposes how the ions follow a strain or a field, and directions in which it slides are pinned. That can leave one cell's modulus a fifth too high. The moduli are Voigt's averages, an upper bound. Neighbours are counted within 1.32 times the cation's usual distance to its three nearest anions, and their means are over the cations. The mean bond length averages each kind of bond's median. The formation energy is from the elements' crystals and molecules, whose runs had their own cutoff and k-meshes, with no correction. The electrons' responses are plain r²SCAN's. The spectrum is of independent electrons on a finer mesh, with the empty bands raised by HSE06's shift. Tauc's line is fitted where α is 30,000 to 200,000 per cm, and no gap is given where it ends well below the cells' lowest transitions. The index is at 633 nm, from ε∞ in a finite field, with that spectrum's dispersion.", "check_against_measurements": {"summary": "Against measurements on dense films and bulk glasses of oxides and oxynitrides, this method's mean error, and its root-mean-square error in a change, were: density 1% low and 5% (45 cases); Young's modulus 18% low and 21% (29 cases); index 1% high and 3% (34 cases); dielectric constant κ 3% low and 37% (76 cases); Tauc gap 13% low and 23% (31 cases, and 1 with no value). Over amorphous materials of all sorts, they were 1% high and 2% for 50 bond lengths, and 1% high and 13% for 53 coordination numbers. No formation energy or thermal conductivity was compared.", "properties": {"density": {"bar": "met", "least_change_taken_as_resolved": "12%"}, "Young's modulus": {"bar": "missed, with an error in a change of 21% (23% among films), against a bar of 11% and 64% for predicting no change", "least_change_taken_as_resolved": "26%"}, "refractive index": {"bar": "missed, with an error in a change of 4.1% among films, against a bar of 3.5% and 19% for predicting no change", "least_change_taken_as_resolved": "7%"}, "dielectric constant κ": {"bar": "missed, with an error in a change of 37% (45% among films), against a bar of 15% and 90% for predicting no change", "least_change_taken_as_resolved": "57%"}, "mean bond length": {"bar": "missed, with an error in a change of 2.7% among films, against a bar of 2% and 22% for predicting no change", "least_change_taken_as_resolved": "4%"}, "mean coordination number": {"bar": "missed, with an error in a change of 13% (15% among films), against a bar of 10% and 69% for predicting no change", "least_change_taken_as_resolved": "17%"}}}, "atoms_in_the_cell": {"Ga": 22, "O": 59, "Sn": 6, "Zn": 14}, "density_g_per_cm3": 5.915, "youngs_modulus_gpa": 122.534, "mean_coordination": 4.929, "mean_bond_length_angstrom": 1.973, "formation_energy_ev_per_atom": -1.839, "bulk_modulus_gpa": 122.018, "shear_modulus_gpa": 45.974, "failures": [], "structure_from_the_learned_potential": {"cubic_cell_side_angstrom": 10.526, "positions_angstrom": {"Ga": [[4.839, 9.07, 6.676], [8.258, 4.095, 1.96], [9.912, 0.207, 3.513], [5.928, 4.6, 10.197], [7.231, 0.871, 5.504], [9.378, 1.912, 10.261], [10.066, 9.035, 6.536], [5.251, 7.759, 9.342], [2.395, 7.935, 0.574], [7.616, 5.581, 4.466], [6.033, 5.975, 7.006], [7.545, 8.525, 4.738], [8.215, 3.587, 7.724], [2.339, 0.97, 6.347], [7.286, 0.767, 1.358], [2.122, 2.531, 3.06], [4.777, 7.248, 4.227], [5.716, 3.098, 2.909], [10.053, 1.382, 7.123], [9.17, 6.243, 7.056], [2.285, 5.583, 2.962], [4.935, 9.104, 1.801]], "O": [[9.65, 3.426, 0.78], [2.647, 0.569, 4.477], [6.15, 1.673, 4.243], [8.133, 8.172, 0.439], [9.189, 7.572, 8.413], [5.208, 4.395, 6.575], [3.285, 7.639, 9.455], [4.176, 4.61, 9.51], [1.182, 5.588, 9.103], [7.312, 5.297, 0.742], [1.104, 0.396, 7.64], [9.539, 2.491, 8.506], [0.233, 1.951, 3.565], [0.922, 2.53, 6.36], [7.35, 2.477, 2.036], [8.4, 10.279, 4.571], [8.199, 7.17, 3.426], [6.473, 6.295, 8.967], [6.295, 6.814, 5.249], [0.112, 0.636, 0.001], [0.741, 8.464, 10.479], [8.932, 7.727, 5.845], [2.055, 3.958, 1.654], [3.132, 8.838, 2.12], [3.517, 10.191, 7.146], [1.987, 6.31, 1.296], [1.204, 7.054, 3.916], [2.606, 5.241, 6.738], [3.598, 8.409, 5.048], [1.666, 3.109, 9.628], [2.807, 1.57, 1.588], [5.748, 9.464, 8.718], [5.347, 7.682, 0.679], [3.941, 3.017, 3.654], [2.789, 10.194, 10.033], [7.751, 5.143, 6.384], [4.254, 1.911, 9.295], [6.678, 4.651, 3.241], [3.878, 5.751, 3.828], [1.065, 8.046, 7.136], [0.698, 9.72, 2.557], [5.134, 3.557, 1.115], [6.332, 9.587, 5.767], [9.008, 10.37, 7.3], [1.618, 4.163, 4.12], [3.695, 2.277, 6.365], [6.613, 1.438, 7.178], [9.02, 5.05, 8.639], [9.239, 4.7, 3.588], [8.774, 10.47, 2.007], [4.786, 7.339, 7.404], [5.546, 0.161, 1.18], [7.805, 0.954, 10.111], [9.835, 6.033, 1.0], [0.421, 9.837, 5.099], [5.877, 8.381, 3.215], [6.678, 3.522, 8.817], [8.811, 2.513, 5.978], [10.463, 5.161, 6.222]], "Sn": [[0.706, 4.728, 0.324], [2.002, 9.122, 3.988], [5.142, 2.733, 7.701], [3.408, 3.066, 0.252], [10.344, 3.518, 4.883], [8.413, 6.484, 9.959]], "Zn": [[10.031, 6.7, 2.89], [4.674, 0.126, 9.851], [1.456, 6.505, 5.851], [1.698, 0.076, 1.145], [0.527, 7.397, 8.938], [1.22, 4.1, 7.667], [2.352, 9.187, 8.331], [3.627, 4.242, 5.313], [7.397, 10.524, 8.448], [9.685, 9.393, 0.643], [4.386, 1.309, 4.619], [7.022, 7.328, 1.807], [3.185, 5.918, 8.454], [1.595, 1.159, 9.348]]}}, "structure_relaxed_by_dft": {"cubic_cell_side_angstrom": 10.485, "positions_angstrom": {"Ga": [[4.815, 9.036, 6.631], [8.237, 4.11, 1.96], [9.868, 0.202, 3.487], [5.894, 4.602, 10.172], [7.248, 0.898, 5.495], [9.338, 1.923, 10.216], [10.026, 8.987, 6.518], [5.216, 7.73, 9.301], [2.385, 7.931, 0.567], [7.623, 5.573, 4.454], [6.011, 5.951, 6.981], [7.512, 8.504, 4.702], [8.153, 3.568, 7.688], [2.293, 0.957, 6.295], [7.249, 0.777, 1.353], [2.129, 2.476, 3.067], [4.775, 7.207, 4.209], [5.707, 3.096, 2.909], [10.004, 1.359, 7.091], [9.144, 6.205, 7.034], [2.285, 5.54, 2.942], [4.914, 9.081, 1.812]], "O": [[9.618, 3.436, 0.772], [2.645, 0.585, 4.41], [6.157, 1.664, 4.215], [8.054, 8.163, 0.414], [9.148, 7.566, 8.366], [5.197, 4.369, 6.543], [3.257, 7.607, 9.404], [4.144, 4.588, 9.458], [1.176, 5.565, 9.056], [7.276, 5.316, 0.757], [1.086, 0.365, 7.637], [9.512, 2.502, 8.455], [0.234, 1.936, 3.526], [0.922, 2.48, 6.312], [7.335, 2.488, 2.016], [8.4, 10.229, 4.569], [8.184, 7.155, 3.392], [6.444, 6.273, 8.928], [6.293, 6.799, 5.241], [0.109, 0.639, 0.007], [0.708, 8.427, 10.45], [8.91, 7.672, 5.799], [2.037, 3.931, 1.651], [3.112, 8.802, 2.141], [3.491, 10.163, 7.099], [1.979, 6.29, 1.282], [1.214, 7.029, 3.903], [2.591, 5.188, 6.703], [3.598, 8.375, 5.032], [1.652, 3.093, 9.577], [2.806, 1.542, 1.568], [5.714, 9.43, 8.674], [5.289, 7.647, 0.687], [3.936, 2.991, 3.641], [2.776, 10.109, 10.021], [7.726, 5.094, 6.37], [4.197, 1.885, 9.26], [6.656, 4.66, 3.234], [3.886, 5.71, 3.796], [1.075, 7.989, 7.104], [0.672, 9.637, 2.559], [5.106, 3.564, 1.123], [6.321, 9.575, 5.755], [8.948, 10.317, 7.271], [1.622, 4.137, 4.118], [3.672, 2.263, 6.34], [6.606, 1.477, 7.168], [8.983, 5.032, 8.63], [9.225, 4.691, 3.577], [8.72, 10.415, 1.999], [4.745, 7.302, 7.364], [5.504, 0.188, 1.188], [7.769, 0.956, 10.059], [9.791, 6.031, 0.999], [0.465, 9.83, 5.122], [5.875, 8.366, 3.217], [6.64, 3.509, 8.813], [8.77, 2.471, 5.917], [10.424, 5.101, 6.211]], "Sn": [[0.702, 4.723, 0.317], [2.002, 9.08, 3.98], [5.101, 2.728, 7.69], [3.388, 3.056, 0.262], [10.307, 3.491, 4.85], [8.379, 6.477, 9.918]], "Zn": [[10.016, 6.75, 2.85], [4.654, 0.119, 9.833], [1.45, 6.457, 5.822], [1.66, 0.065, 1.161], [0.532, 7.368, 8.903], [1.215, 4.049, 7.65], [2.341, 9.149, 8.285], [3.617, 4.207, 5.288], [7.353, 10.473, 8.413], [9.603, 9.373, 0.591], [4.398, 1.297, 4.629], [6.974, 7.267, 1.798], [3.167, 5.901, 8.394], [1.614, 1.143, 9.32]]}}, "run_times": ["melt and quench on the learned potential PET-MAD-S 1.6 (with VASP's single points, to correct its pressure), 6 runs (101 to 103 atoms): 2,626 to 5,003 s each on 16 vCPUs (AMD EPYC, Intel Xeon).", "r²SCAN+rVV10 relaxation in VASP, 6 runs (101 to 103 atoms): 940 to 6,229 s each on 16 vCPUs (AMD EPYC, Intel Xeon).", "r²SCAN response to a field in VASP, 4 runs (101 to 103 atoms): 1,645 to 3,281 s each on 16 vCPUs (AMD EPYC, Intel Xeon).", "r²SCAN+rVV10 force constants in VASP, 4 runs (101 to 103 atoms): 1,890 to 2,364 s each on 16 vCPUs (AMD EPYC, Intel Xeon).", "r²SCAN+rVV10 elastic constants in VASP, 6 runs (101 to 103 atoms): 2,541 to 4,186 s each on 16 vCPUs (AMD EPYC, Intel Xeon).", "HSE06 levels in VASP, 4 runs (101 to 103 atoms): 376 to 446 s each on 16 vCPUs (AMD EPYC, Intel Xeon).", "r²SCAN optical spectrum in VASP, 4 runs (101 to 103 atoms): 1,319 to 2,630 s each on 16 vCPUs (AMD EPYC)."]}